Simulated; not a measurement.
{"formula": "BiGaSe3", "space_group": "Ama2", "property": "electronic permittivity and Born charges", "method": {"name": "HSE06 perturbation theory, with the ions held, on the structure from r²SCAN+rVV10", "program": "dft", "known_error": "In our tests of HSE06 on 19 crystals without moments, the electronic permittivity was typically 2% from the measured one, and at worst 35% too low."}, "notes": ["The indices and the reflectance, at normal incidence, hold well below the gap and above the vibrations, and the polarisability is by Clausius and Mossotti's relation. A single permittivity is a mean over directions, and the single index and the reflectance follow from the mean electronic permittivity. The principal indices are listed lowest first, and the birefringence is their spread.", "Tensors have x along a and y in the plane of a and b, and a Born tensor is that of the atom at its site's listed position, with a row for each direction of the field. An element's sites are numbered in the structure's order.", "The structure's stability wasn't tested in HSE06.", "The values leave out spin–orbit coupling.", "The remaining notes are on the crystal's structure and ground state.", "Without spin–orbit coupling, the gap in r²SCAN+rVV10 of a compound of Pb, Bi or Po can be far wider than the real one, as it is in PbTe and Bi₂Te₃.", "With spin–orbit coupling a gap in r²SCAN+rVV10 is usually too narrow, so it needn't be nearer the real one than the gap without."], "caution": "The crystal's structure or ground state is in some doubt; see the notes after the results.", "values": {"electronic_permittivity": 8.15, "refractive_index": 2.85, "principal_refractive_indices": [2.552, 2.929, 3.057], "birefringence": 0.505, "reflectance_below_the_gap": 0.231, "electronic_polarisability_Å3_per_formula_unit": 24.3, "electronic_permittivity_tensor": [[9.34, 0, 0], [0, 6.51, 0], [0, 0, 8.58]], "born_charges_e": [{"site": "Bi", "mean": 4.32, "tensor": [[5.68, 0, 0], [0, 3.11, 0.19], [0, 0.25, 4.17]]}, {"site": "Ga", "mean": 2.51, "tensor": [[2.81, 0, 0], [0, 1.02, -0.09], [0, -0.81, 3.7]]}, {"site": "Se1", "mean": -2.03, "tensor": [[-2.61, 0, 0], [0, -1.18, -0.76], [0, -0.74, -2.28]]}, {"site": "Se2", "mean": -2.57, "tensor": [[-2.92, 0, 0], [0, -2.24, -0.64], [0, -0.95, -2.55]]}, {"site": "Se3", "mean": -2.23, "tensor": [[-2.95, 0, 0], [0, -0.7, -0.64], [0, -0.81, -3.05]]}]}, "structure": {"cell": {"a": 4.016, "b": 22.262, "c": 6.473}, "sites": [["Bi", "4b", 0.25, 0.162, 0], ["Ga", "4b", 0.25, 0.3841, 0.0516], ["Se", "4b", 0.25, 0.0681, 0.7096], ["Se", "4b", 0.25, 0.2865, 0.2119], ["Se", "4b", 0.25, 0.4114, 0.6987]], "relaxed_in": "r²SCAN+rVV10", "starting_structure": "a calculated one from the Alexandria database"}, "ground_state": {"method": "r²SCAN+rVV10", "program": "dft", "energy_above_hull_meV_per_atom": 35, "magnetic_order": "none"}, "notes_on_the_results": {"notes": ["Light that passes straight through the layers has indices of 2.929 and 3.057, which differ by 0.128.", "The remaining notes are on the crystal's structure and ground state.", "In a separate calculation of its elastic constants at 0 K, a strain lowered the structure's energy, so it came out mechanically unstable. These values are for it undistorted."]}, "run_times": {"this_property": ["HSE06 single point (10 atoms, 18 k-points): 13 s on 16 vCPUs (AMD EPYC).", "HSE06 DFPT permittivity and Born charges with their ground state (10 atoms, 18 k-points, further k-points of its own for the field's response): 3.1 min on 16 vCPUs (AMD EPYC).", "Together these used 53 vCPU-minutes."]}}